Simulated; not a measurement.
{"formula": "LaSeF", "space_group": "P6_3/mmc", "property": "point defect", "of": {"defect": "La vacancy"}, "method": {"name": "HSE06 supercell at one k-point, with the atoms held where r²SCAN left them after a search in PBEsol, and corrected for its size", "program": "VASP 6.6.1, with our DFT code for the band gap and the permittivities, and pydefect 0.10.1 for the correction", "known_error": "This sort of defect wasn't checked systematically, but donors' levels deeper than 0.1 eV were 0.3 eV from measured ones on average, and anion vacancies' 0.5 eV."}, "notes": ["Charges from +3 to −3 were calculated, in a supercell of 48 atoms whose images lie 11.0 Å apart. There, at one mean-value k-point, away from Γ, VASP relaxed 44 defect structures with PBEsol, and then, with r²SCAN, the best at each charge that the defect held. A relaxation stops, often at its first step in the second functional, once it is predicted to gain under 4 meV more in the first or 8 meV in the second, and that gain is counted. One that runs out of steps may have up to 50 meV left. The size correction (after Kumagai and Oba) uses a static permittivity of 18 to 21 by axis.", "The remaining notes are on the crystal's structure and ground state.", "The gap in r²SCAN is typically 20 to 30% too narrow, by our tests."], "caution": "Some of these results are doubtful; see the notes after them.", "structure": {"cell": {"a": 4.223, "c": 8.247}, "sites": [["La", "2c", "1/3", "2/3", 0.25], ["Se", "2a", 0, 0, 0], ["F", "2d", "1/3", "2/3", 0.75]], "relaxed_in": "r²SCAN", "starting_structure": "a calculated one from the Materials Project"}, "values": {"host_band_gap_eV": 2.63, "stable_charges": [2, 1, -3], "transition_levels": [{"charges": "+2/+1", "above_valence_band_eV": 0.05, "below_conduction_band_eV": 2.58}, {"charges": "+1/-3", "above_valence_band_eV": 1.13, "below_conduction_band_eV": 1.49}]}, "ground_state": {"method": "r²SCAN", "program": "our DFT code", "energy_above_hull_meV_per_atom": 0, "magnetic_order": "none"}, "notes_on_the_results": {"notes": ["VASP then ran HSE06 on seven of the defect's structures and on the perfect cell, with the atoms held. Those are the states that were stable in r²SCAN or might become so, and the hybrid hasn't tested any other charge. The valence-band top is the perfect cell's highest level, moved by r²SCAN's step from its k-point to the true top, and the gap of 2.6 eV is HSE06's by our DFT code.", "As the Fermi level rises through the gap, the defect's charge goes from +2 to +1, then −3. (+2/+1) lies 0.05 eV above the valence-band top and 2.58 eV below the conduction-band bottom. (+1/−3) lies 1.13 eV above the valence-band top and 1.49 eV below the conduction-band bottom. It takes more than one electron at once (negative U), and there the charge 0 lies 0.69 eV higher, −1 lies 0.47 eV higher and −2 lies 0.62 eV higher.", "Counting from the valence-band top, the study from r²SCAN's energies, in the same gap, has (+2/+1) at 0.10 eV; (+1/−3) at 0.98 eV.", "At a charge of −3, its 3 nearest F (at first 2.44 Å away) move about 0.15 Å outwards. At a charge of +1, one Se atom nearby moves 2.5 Å, into the empty site, and then has 2 Se at 2.37 Å and 2 F at 2.67 to 2.75 Å. At a charge of +2, with one unpaired electron and 58% of the atoms' spin on one Se, one Se atom nearby moves 2.8 Å, into the empty site, and then has 2 Se at 2.32 Å and 2 F at 2.69 to 2.73 Å.", "At a charge of +3 at least one starting structure didn't settle, or rearranged the whole cell, and is left out. At a charge of −1 or above, the vacancy's holes can bond the anions around it in many ways. So further starting structures brought those anions together, or moved one towards the empty site. The most promising new structures, if any, were also relaxed in r²SCAN, and count where it finds them clearly lower. A still lower one isn't ruled out. Much of the conduction-band bottom lies on La, whose 4f levels r²SCAN misplaces, so the defect's levels are less sure than usual. That near the valence-band top, and at so high a charge, (+2/+1) may not lie in the gap at all, given the error of the correction for the cell's size.", "At a charge of +1 and +2 it has in effect become Se on La's site beside a vacancy of Se. No barrier to that change was calculated, so a plain vacancy may persist, with other levels. Only the nearest neighbours are listed, so longer bonds may be left out.", "HSE06 often makes so wide a gap too narrow, by a few tenths of an eV or, in the widest, by over 2 eV, so levels may lie further from one edge or both than is given, and one just inside the true gap may be missed.", "The remaining notes are on the crystal's structure and ground state.", "Only estimates put some other structures of this formula higher, so one may still be lower. They rest partly on a stored DFT result in our DFT code's r²SCAN+D4, shifted by a fit to the scale of our DFT code's r²SCAN, and partly on structures that a learned potential relaxed, and DFT didn't."]}, "run_times": {"this_property": ["Our DFT code, r²SCAN single point (6 atoms, 108 k-points): 6 s on 4 vCPUs (AMD EPYC).", "Our DFT code, HSE06 single point (6 atoms, 108 k-points): 20 s on 16 vCPUs (AMD EPYC).", "Our DFT code, r²SCAN single point with band energies (6 atoms, 196 k-points, bands at 4 k-points): 6 s on 4 vCPUs (AMD EPYC).", "Our DFT code, r²SCAN DFPT Γ-point phonons, permittivity and Born charges with their ground state (6 atoms, 196 k-points, further k-points of its own for the field's response): 24 s on 16 vCPUs (AMD EPYC).", "pydefect, finite-size charge corrections, 62 runs: 1 to 3 s each on 4 vCPUs, summing to 2.1 min.", "Its runs, timed or not, include those on the perfect crystal, and the semilocal search for the defect's structures."]}}